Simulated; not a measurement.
{"formula": "RuPd3In4", "space_group": "P4/mmm", "property": "relaxed structure and formation energy", "method": {"name": "r²SCAN", "program": "dft", "known_error": "On alloys and other crystals with few anions or none in our tests, it missed measured formation enthalpies by 0.05 eV per atom and volumes by 1.5% on average. Its competing phases and elements may have used any of our builds. Put on one zero, their energies agreed within 0.13 meV per atom in nine of ten, but about one magnetic run in fifty ended in another state."}, "notes": ["A learned potential took the relaxation's first steps, and DFT finished it. No distortion of lower symmetry was looked for, except any that an order of spins or orbitals brings, so the crystal may be unstable against one.", "The hull is built from a list of measured and predicted phases of these elements, in the same method. Most of those were relaxed by a learned potential and then loosely by DFT, which in a few left the potential's cell as it was.", "In our tests the cohesive energies of 22 transition metals missed by 0.4 eV per atom on average, and a compound carries its elements' errors in proportion.", "The states at the Fermi level are averaged over about 0.1 eV.", "A label such as Pd1 counts that element's sites, in the structure's order.", "The formation energy is relative to hcp Ru, fcc Pd (ferromagnetic in r²SCAN, unlike the real metal; the moments lower that metal by about 10 meV per Pd atom) and tetragonal In.", "Our list of phases has no other structure of this formula, so none was compared."], "structure": {"cell": {"a": 3.238, "c": 13.088}, "sites": [["Ru", "1a", 0, 0, 0], ["Pd", "1b", 0, 0, 0.5], ["Pd", "2g", 0, 0, 0.2461], ["In", "2h", 0.5, 0.5, 0.119], ["In", "2h", 0.5, 0.5, 0.3738]], "relaxed_in": "r²SCAN", "before_relaxation": {"source": "a calculated one from the Alexandria database", "space_group": "P4/mmm", "cell": {"a": 3.286, "c": 13.083}, "sites": [["Ru", "1a", 0, 0, 0], ["Pd", "1b", 0, 0, 0.5], ["Pd", "2g", 0, 0, 0.246], ["In", "2h", 0.5, 0.5, 0.1195], ["In", "2h", 0.5, 0.5, 0.3738]]}}, "values": {"formation_energy_eV_per_atom": -0.438, "energy_above_hull_meV_per_atom": 52, "cohesive_energy_eV_per_atom": 3.96, "band_gap_eV": 0.0, "states_at_fermi_level_per_eV_per_atom": 0.3, "unenhanced_sommerfeld_coefficient_mJ_per_K2_per_mol_of_atoms": 0.71, "density_g_per_cm3": 10.64, "volume_Å3_per_atom": 17.15, "magnetic_order": "none", "dimensions_of_bonding": 3, "is_polar": false, "nearest_neighbours_Å": {"Ru–In": 2.77, "Pd–In": 2.82}, "neighbours": {"Ru": "8 In at 2.77 Å, 2 Pd at 3.22 Å and 4 Ru at 3.24 Å", "Pd1": "8 In at 2.82 Å and 6 Pd (4 at 3.24 and 2 at 3.32 Å)", "Pd2": "8 In at 2.83 Å, 1 Ru at 3.22 Å and 5 Pd (4 at 3.24 and 1 at 3.32 Å)", "In1": "4 Ru at 2.77 Å, 4 Pd at 2.83 Å and 6 In (1 at 3.12, 4 at 3.24 and 1 at 3.33 Å)", "In2": "8 Pd (4 at 2.82 and 4 at 2.83 Å) and 6 In (4 at 3.24, 1 at 3.30 and 1 at 3.33 Å)"}, "lowest_mixture_of_other_formulas": [{"formula": "Pd2In3", "space_group": "P-3m1", "share_of_atoms": 0.744, "formation_energy_eV_per_atom": -0.556, "structure_is_from": "the Materials Project"}, {"formula": "Pd13In9", "space_group": "P-3m1", "share_of_atoms": 0.131, "formation_energy_eV_per_atom": -0.588, "structure_is_by_analogy": true}, {"formula": "Ru", "share_of_atoms": 0.125}], "energy_above_that_mixture_meV_per_atom": 52}, "notes_on_the_results": {"notes": ["No lower state came from starting with parallel or opposed spins."]}, "run_times": {"relaxation_and_ground_state": ["The learned potential PET-MAD, first guess at the structure, which DFT may not use (8 atoms): 10 s on 4 vCPUs (AMD EPYC).", "r²SCAN single point, 9 runs: from 7 s (8 atoms, 64 k-points, spin-polarised) to 20 s (16 atoms, 128 k-points, spin-polarised, light settings) on 4 vCPUs (AMD EPYC), summing to 2.1 min.", "r²SCAN single point (16 atoms, 128 k-points, spin-polarised, light settings): 8 s on 16 vCPUs (AMD EPYC).", "r²SCAN relaxation (8 atoms, 256 k-points, 6 steps): 20 s on 4 vCPUs (AMD EPYC).", "r²SCAN relaxation (8 atoms, 676 k-points, 5 steps): 9 s on 16 vCPUs (AMD EPYC).", "r²SCAN single point with band energies (8 atoms, 324 k-points, bands at 175 k-points): 15 s on 4 vCPUs (AMD EPYC).", "Together these used 16 vCPU-minutes."]}}